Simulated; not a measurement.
{"formula": "Ba2NiSn6", "space_group": "P-3m1", "property": "optical response and colour of a metal", "method": {"name": "r²SCAN", "program": "dft", "known_error": "In our tests on 21 metals, its reflectance near 633 nm missed the measured one by 4 percentage points in the median, but by 19 to 28 in copper, TiN and AuAl₂, and in an earlier test by 38 in VN."}, "notes": ["The spectrum is that of independent particles, without local fields or spin–orbit coupling. The free electrons' damping isn't calculated, but taken as 0.1 eV. The transitions between bands are smeared by 0.1 eV, and their lifetimes, which would smooth peaks and dips, are left out.", "A reflectance is a flat surface's at normal incidence, and the colour is that of its mirror reflection in daylight. They and ε are means over polarisations. The film is free-standing and has that mean ε, and the sunlight is AM1.5G. The sphere is far smaller than the wavelength, and a value for a range is a mean over photon energy. The dip is the lowest clear local minimum from 390 to 750 nm, and its place is only rough.", "The lowest plasmon is taken as the first energy at which ε₁ rises through zero with an ε₂ under 2, or under 5 if that zero is sharp. The strongest peak of energy loss can lie far higher. Over 8 eV ε₁ often grazes zero, so the plasmon can be many eV wide, and another zero could have counted. Its energy hasn't been tested against measurement.", "The remaining notes are on the crystal's structure and ground state.", "r²SCAN puts grey tin, the reference for Sn, about 0.1 eV per atom too far below white tin, the metal (against the real difference in Mehl et al., arXiv:2010.07168). So a metal's formation energy can be about 0.1 eV too high for each Sn atom, as our fit to measured intermetallics also finds, with a wide scatter. That changes its energy above the hull only where elemental Sn is a competing phase."], "structure": {"cell": {"a": 7.184, "c": 5.889}, "sites": [["Ba", "2d", "1/3", "2/3", 0.193], ["Ni", "1a", 0, 0, 0], ["Sn", "6i", 0.1524, 0.8476, 0.7014]], "relaxed_in": "r²SCAN", "starting_structure": "a calculated one from the Alexandria database"}, "values": {"unscreened_plasma_energy_of_free_electrons_eV": 3.38, "least_unscreened_plasma_energy_over_polarisations_eV": 3.28, "polarisation_of_plasmon_and_onset": "none, as they are those of the mean ε", "lowest_plasmon_eV": 11.58, "interband_onset_eV": null, "reflectance_percent": {"450 nm": 54, "550 nm": 52, "633 nm": 54, "650 nm": 54}, "permittivity_at_633_nm": {"ε1": 0.01, "ε2": 20}, "dip_in_reflectance": {"wavelength_nm": 520, "reflectance_percent": 51}, "interband_ε2": {"0.5 eV": 45, "0.75 eV": 36, "1 eV": 37, "1.25 eV": 33, "1.5 eV": 26, "2 eV": 20, "3 eV": 16, "5 eV": 6.2}, "colour_CIELAB": {"L*": 78, "a*": 2, "b*": -1, "C*": 3}, "sunlight_absorbed_by_an_opaque_piece_percent": 43, "daylight_through_a_10_nm_film_percent": 24, "width_of_hyperbolic_range_eV": 0.0, "absorption_of_a_small_sphere_in_water_um2_per_um3": {"400 to 700 nm": 14, "700 to 1350 nm": 5.0}, "mean_interband_ε2_from_800_to_2500_nm": 35}, "ground_state": {"method": "r²SCAN", "program": "dft", "energy_above_hull_meV_per_atom": 40, "magnetic_order": "none"}, "notes_on_the_results": {"notes": ["The free electrons' plasma energy is 3.38 eV (3.3 across c and 3.6 along c). The mean ε₁ first rises through zero at 0.65 eV, but with an ε₂ of 44 that is too damped to count as a plasmon. The lowest zero that is sharp, or has little loss, is the plasmon at 11.58 eV.", "Up to 8 eV, the mean ε₂ of the transitions between bands has a local peak of 45 at 0.5 eV. It is already over 1 at 0.3 eV, the lowest energy that is looked at, so no onset is given. A clear window, in which it stays under 1 just above the plasmon, is looked for only where the plasmon lies under 5 eV.", "At 633 nm, by axis, ε is −2.7 + 21i across c and 5.5 + 18i along c. Depending on the polarisation, it reflects 57% across c and 48% along c, a contrast of 9 points.", "The absorption of a small sphere of it in water has no strong, clear peak between 0.5 and 5 eV, but rises to 85 μm² per μm³ by 5 eV. The sphere's plasmon needs ε₁ near −3.5 and a small ε₂.", "From 1.70 eV to 2.39 eV, ε₁ is negative for one polarisation and positive for another, and that is the widest of several such stretches. But to count as hyperbolic it has to be larger in size than ε₂ in both, and no such range is 0.05 eV wide. Within that stretch it comes nearest at 2.16 eV, where ε is −3.4 + 17i across c and 6.9 + 19i along c."]}, "run_times": {"this_property": ["r²SCAN single point with independent-particle optics (9 atoms, 252 k-points, 87 empty bands): 88 min on 4 vCPUs (AMD EPYC)."]}}